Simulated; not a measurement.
{"formula": "La2CuAu3", "space_group": "Pmm2", "property": "orbital make-up of the electronic states", "method": {"name": "r²SCAN, with Löwdin's projections of the states", "program": "our DFT code", "known_error": "In our tests on 61 crystals, our DFT code and VASP agreed within 0.05 eV on a centre and 1 point on a share nine times in ten, but another choice of orbitals often changes a share by 10 to 60% of itself, and typically moves a centre by 0.1 eV, or by 0.3 for an early metal's d and 0.7 for a metal's p."}, "notes": ["Our DFT code projects the states on free atoms' orbitals, made orthogonal by Löwdin's method, and our own script averages over energy, so counts and shares are approximate.", "A shell's centre is the mean energy of the middle 80% of its filled states, over all its element's atoms, and its marks are the means around their 10% and 90% points. Its count includes its share of the bonds, so a formally empty shell has one too.", "Energies are from the Fermi level, and states are counted down to −12 eV, or −17 for La 5d. A shell may have gaps between its marks, so its centre is a mean and needn't be a level. Weight in a distant band can pull a mark far out, and the centre too.", "Densities of states are of both spins, and are converged to about 5%, except beside narrow peaks and in dips. Those at the Fermi level are averaged over about 0.1 eV, so beside a steep edge they take in its tail.", "The rest of the states lies in shells that aren't named, such as most elements' outer s, or in no orbital, as between the atoms. Most metals' empty p shells aren't projected on, so their neighbours' counts and shares take in part of that weight.", "The d shell of La is wide enough to take in part of the neighbours' states, so its weight in the filled states and at the Fermi level can be too high.", "The f shell of La is empty in the free atom, so its count is mixed in from other states, and its weight in the filled states and at the Fermi level depends much on the projection.", "These states are calculated without spin–orbit coupling, which would split Au 5d."], "structure": {"cell": {"a": 3.819, "b": 4.582, "c": 8.077}, "sites": [["La", "1a", 0, 0, 0], ["La", "1b", 0, 0.5, 0.4958], ["Cu", "1c", 0.5, 0, 0.3246], ["Au", "1c", 0.5, 0, 0.6426], ["Au", "1d", 0.5, 0.5, 0.1808], ["Au", "1d", 0.5, 0.5, 0.837]], "relaxed_in": "r²SCAN", "starting_structure": "a calculated one from the Open Quantum Materials Database"}, "values": {"filled_shells": {"La 5d": {"electrons_per_atom": 2.2, "centre_eV": -2.65, "lower_mark_eV": -5.9, "upper_mark_eV": -0.2}, "La 4f": {"electrons_per_atom": 0.2, "centre_eV": -2.28, "lower_mark_eV": -5.4, "upper_mark_eV": -0.1}, "Cu 3d": {"electrons_per_atom": 9.7, "centre_eV": -2.73, "lower_mark_eV": -4.0, "upper_mark_eV": -2.1}, "Au 5d": {"electrons_per_atom": 9.6, "centre_eV": -4.87, "lower_mark_eV": -6.0, "upper_mark_eV": -3.5}}, "states_at_the_fermi_level_per_eV_per_atom": 0.65, "mean_states_per_eV_per_atom_in_ranges_from_the_fermi_level": {"−1.5 to 0 eV": 0.41, "−0.3 to 0 eV": 0.75, "0 to 0.3 eV": 0.66, "0 to 1.5 eV": 0.84}, "shares_at_the_fermi_level_percent": {"La 5d": 55, "La 4f": 7, "Au 5d": 4, "Cu 3d": 2, "the rest": 32}, "states_at_the_fermi_level_per_eV_per_atom_of_its_element": {"La 5d": 1.06, "La 4f": 0.14, "Cu 3d": 0.068, "Au 5d": 0.057}}, "ground_state": {"method": "r²SCAN", "program": "our DFT code", "energy_above_hull_meV_per_atom": 0, "magnetic_order": "none"}, "notes_on_the_results": {"notes": ["Within 1.5 eV of the Fermi level the density of states, per eV and atom and averaged over about 0.1 eV, is highest (1.30) at +1.05 eV. Within 1.5 eV of the Fermi level it is lowest (0.25) at −0.80 eV."]}, "run_times": {"this_property": ["Our DFT code, r²SCAN single point with density of states (6 atoms, 360 k-points, 1,904-point k-mesh for the density of states): 33 s on 16 vCPUs (AMD EPYC)."]}}